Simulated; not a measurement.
{"formula": "Y2MgRu", "space_group": "P4/mmm", "property": "Bader charges", "method": {"name": "r²SCAN, with Bader's analysis of the density", "program": "our DFT code", "known_error": "In our tests on over 100 crystals, our DFT code's and VASP's mean charges of an element differed by 0.01 e in the median, and by about 0.3 e at most, in perchlorates, where our DFT code's match a calculation with all the electrons."}, "notes": ["A Bader charge is not an oxidation state: in a salt it's usually smaller, and in an alloy it also counts how the atoms share the space.", "Our own script averages the atoms' charges, and gives any maximum of the density on a bond between two like atoms of a non-metal or metalloid to those atoms.", "Electrons between the atoms, as in an electride, count as an atom's unless the density has a maximum there."], "structure": {"cell": {"a": 3.44, "c": 8.188}, "sites": [["Y", "2g", 0, 0, 0.3], ["Mg", "1c", 0.5, 0.5, 0], ["Ru", "1d", 0.5, 0.5, 0.5]], "relaxed_in": "r²SCAN", "starting_structure": "a calculated one from the Open Quantum Materials Database"}, "values": {"mean_charges_e": {"Y": 1.36, "Mg": -0.44, "Ru": -2.28}, "mean_basin_volumes_Å3": {"Y": 18.2, "Mg": 29.3, "Ru": 31.1}}, "ground_state": {"method": "r²SCAN", "program": "our DFT code", "energy_above_hull_meV_per_atom": 0, "magnetic_order": "none"}, "run_times": {"this_property": ["Our DFT code, r²SCAN single point with Bader charges (4 atoms, 2,250 k-points): 21 s on 4 vCPUs (AMD EPYC)."]}}